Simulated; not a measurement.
{"formula": "La4CoTe", "space_group": "C2/c", "property": "Bader charges", "method": {"name": "r²SCAN, with Bader's analysis of the density", "program": "our DFT code", "known_error": "In our tests on over 100 crystals, our DFT code's and VASP's mean charges of an element differed by 0.01 e in the median, and by about 0.3 e at most, in perchlorates, where our DFT code's match a calculation with all the electrons."}, "notes": ["Sites are numbered by element in the order of the structure's list, and are given only where an element's atoms differ by 0.05 e or more.", "A Bader charge is not an oxidation state: in a salt it's usually smaller, and in an alloy it also counts how the atoms share the space.", "Our own script averages the atoms' charges, and gives any maximum of the density on a bond between two like atoms of a non-metal or metalloid to those atoms.", "Electrons between the atoms, as in an electride, count as an atom's unless the density has a maximum there.", "The values leave out spin–orbit coupling."], "caution": "The crystal's structure or ground state is in some doubt; see the notes after the results.", "values": {"mean_charges_e": {"La": 0.78, "Co": -1.59, "Te": -1.51}, "charges_of_unlike_sites_e": {"La1": 0.73, "La2": 0.83}, "mean_basin_volumes_Å3": {"La": 32.2, "Co": 24.1, "Te": 42.0}}, "structure": {"cell": {"a": 9.419, "b": 14.662, "c": 6.806, "beta": 124}, "sites": [["La", "8f", 0.114, 0.1948, 0.0882], ["La", "8f", 0.2379, 0.0529, 0.6772], ["Co", "4e", 0, 0.0175, 0.25], ["Te", "4e", 0, 0.6205, 0.25]], "relaxed_in": "r²SCAN", "starting_structure": "a calculated one from the Alexandria database"}, "ground_state": {"method": "r²SCAN", "program": "our DFT code", "energy_above_hull_meV_per_atom": 109, "magnetic_order": "none"}, "notes_on_the_results": {"notes": ["The remaining notes are on the crystal's structure and ground state.", "Started from a learned potential's guess instead, DFT relaxes the crystal into another form, with space group C2/c and 33.56 Å³ per atom, which is 19 meV per atom lower, and which the energy above the hull doesn't count."]}, "run_times": {"this_property": ["Our DFT code, r²SCAN single point with Bader charges (12 atoms, 240 k-points): 42 s on 16 vCPUs (Intel Xeon)."]}}